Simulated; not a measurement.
{"material": "Sb on ZnO(10-10)", "family": "contacts to zinc oxide and gallium oxide", "design": {"semiconductor": "ZnO", "face": "(10-10)", "contact": "Sb"}, "name": "Sb on ZnO(10-10)", "semiconductor": "ZnO", "semiconductor_face": "(10-10)", "contact": "Sb", "contact_structure": "arsenic type", "contact_space_group": "R-3m", "spin": "none, so any magnetic order is left out", "terminating_element": null, "segregated_element": null, "method": "Periodic cells of alternating semiconductor and contact, each with two interfaces and its own orientation of the contact, which takes the strain. The learned potential PET-MAD chose each cell's endings and arrangement. Our DFT code then relaxed all but the semiconductor's middle in r²SCAN (PAW, 480 eV). A barrier joins r²SCAN's Fermi level to the bulk's HSE06 band edges through the electrostatic potential in that middle, with spin–orbit coupling in the valence edge. It and the interface energy are means of the cell's two interfaces. The interface energy is against the bulk semiconductor and the strained contact, whose strain energy is the learned potential's, at the chemical potentials given, which are in the middle of any range that is left free, and against the pure element for any added atoms. That with no reservoir has each cell at the potentials that favour it least, of those that the two crystals allow. A relaxation has settled once its forces are under 0.12 eV/Å and the next step promises under 0.03 eV, or once they are under 0.35 eV/Å and two steps have gained under 0.03 eV.", "check_against_measurements": {"summary": "This method failed its comparison with measurements on such contacts. Against published electron barriers of 28 contacts on ZnO and β-Ga₂O₃, it was 0.57 eV off (root mean square), and 0.28 eV too low on average. The difference between two contacts was 0.75 eV off, which is worse than the 0.25 eV of predicting none, as it makes barriers vary with the metal far more than measured ones do. Compounds and interface energies are unchecked. That comparison came before the search was made to favour stoichiometric faces, and a rerun of most of its cases was still worse than predicting none. The calculated gaps of ZnO and β-Ga₂O₃ are only 2.50 and 4.19 eV, against a measured 3.35 (as quoted in Allen's thesis, University of Canterbury, 2008) and 4.88 (as quoted by Mock et al., Physical Review B 96, 245205, 2017), so hole barriers are probably too low. So these values are this method's, and aren't known to be a real contact's.", "properties": {}}, "notes": ["with one cell, the barrier is that of the arrangement found, and another search could give a different one", "every interface is clean and at 0 K; the search lets the outer 3 to 4 Å of each crystal mix, which for a reactive metal can take up most or all of the contact, as that may be only 11 Å thick", "the search is short and can miss the lowest arrangement, and the barriers have no image lowering or band bending", "the k-mesh is shifted to leave out the zone's centre, so states at a band's very edge aren't sampled; a negative barrier means that the Fermi level lies in the band, and its size is rough", "VASP supplied the band edges' small steps from the k-mesh to the true extrema, and the spin–orbit shift", "in choosing the cells, any more or less O than a stoichiometric face has was priced at whichever end of the semiconductor's range of chemical potentials favours it least"], "caution": "Some of these results are doubtful; see the notes after them.", "electron_barrier_eV": 0.06, "hole_barrier_eV": 2.44, "hse06_band_gap_eV": 2.5, "interface_energy_J_per_m2": 1.1, "interface_energy_with_no_reservoir_J_per_m2": 1.1, "values_are": "means over the cells", "cells_without_a_result": 0, "barrier_standard_error_eV": 0.27, "barrier_standard_error_is": "from the 0.27 eV by which such a contact's cells usually scatter", "chemical_potentials_against_the_elements_eV": {"Zn": -1.64, "O": -1.64, "Sb": 0.0}, "cells": [{"contact_face": "(02-21)", "contact_strains_percent": [4.4, -4.6], "area_angstrom2": 67.7, "formula": "O64Sb28Zn64", "electron_barrier_eV": 0.06, "hole_barrier_eV": 2.44, "interface_energy_J_per_m2": 1.1, "rough_electron_barriers_at_the_semiconductors_upper_and_lower_faces_from_the_field_in_its_middle_eV": [0.12, 0.0], "k_mesh": [4, 4, 1], "largest_force_eV_per_angstrom": 0.085, "relaxation_settled": true, "thickest_mixed_layer_angstrom": 0.0, "contact_atoms": 28, "contact_atoms_over_3.6_angstrom_from_the_semiconductors": 20, "structure_from_the_learned_potential": {"lattice_angstrom": [[6.478, 5.226, 0.0], [-6.478, 5.226, 0.0], [-0.151, -3.01, 36.443]], "species": ["Sb", "Sb", "Sb", "Sb", "Sb", "Sb", "Sb", "Sb", "O", "O", "O", "Zn", "O", "Zn", "Zn", "Zn", "Zn", "O", "Zn", "Zn", "O", "O", "Zn", "O", "O", "O", "Zn", "O", "O", "Zn", "Zn", "Zn", "O", "O", "O", "O", "Zn", "Zn", "Zn", "Zn", "Zn", "O", "Zn", "O", "Zn", "O", "Zn", "O", "Zn", "O", "Zn", "O", "Zn", "O", "Zn", "O", "Zn", "O", "Zn", "O", "Zn", "O", "Zn", "O", "Zn", "O", "Zn", "O", "Zn", "O", "Zn", "O", "Zn", "O", "Zn", "O", "Zn", "O", "Zn", "O", "Zn", "O", "Zn", "O", "Zn", "O", "Zn", "O", "Zn", "O", "Zn", "O", "Zn", "O", "Zn", "O", "Zn", "O", "Zn", "O", "Zn", "O", "Zn", "O", "Zn", "Zn", "Zn", "Zn", "O", "O", "O", "O", "O", "Zn", "Zn", "Zn", "O", "Zn", "O", "O", "Zn", "O", "Zn", "Zn", "O", "O", "O", "Zn", "Zn", "O", "O", "Zn", "O", "O", "Zn", "Zn", "Sb", "Sb", "Sb", "Sb", "Sb", "Sb", "Sb", "Sb", "Sb", "Sb", "Sb", "Sb", "Sb", "Sb", "Sb", "Sb", "Sb", "Sb", "Sb", "Sb"], "cartesian_positions_angstrom": [[2.485, 2.049, -15.11], [-0.745, 4.715, -15.278], [1.974, 4.779, -14.267], [-1.238, 7.379, -14.25], [2.055, 8.416, -13.063], [-1.178, 0.625, -12.929], [-4.845, 5.998, -12.574], [-1.588, 3.416, -12.429], [-1.652, 3.267, -10.272], [1.577, 3.203, -10.272], [-1.628, 8.416, -10.226], [4.872, 5.079, -10.317], [1.643, 8.469, -10.246], [-4.876, 5.14, -10.06], [1.651, 5.038, -9.993], [-1.62, 5.167, -9.828], [-3.25, 7.845, -9.423], [3.28, 5.833, -9.385], [0.001, 7.867, -9.415], [0.026, 2.548, -9.36], [-0.057, 0.6, -9.307], [0.05, 5.861, -9.321], [3.178, 7.787, -9.337], [-3.263, 5.854, -9.242], [3.221, 3.226, -7.491], [-0.02, 3.246, -7.502], [3.274, 5.189, -7.456], [-3.224, 3.227, -7.478], [0.01, 8.432, -7.478], [-0.025, 10.398, -7.423], [0.024, 5.217, -7.383], [-3.267, 5.199, -7.346], [1.657, 5.847, -6.544], [4.853, 5.852, -6.525], [-1.614, 5.85, -6.53], [-4.895, 5.857, -6.519], [-1.63, 7.841, -6.561], [1.609, 2.615, -6.549], [1.622, 7.83, -6.537], [-1.612, 2.601, -6.529], [1.625, 5.226, -4.653], [1.616, 3.247, -4.684], [-1.618, 5.228, -4.642], [-1.619, 3.25, -4.676], [4.856, 5.218, -4.647], [-1.62, 8.466, -4.685], [-4.864, 5.225, -4.641], [1.623, 8.472, -4.678], [0.0, 2.62, -3.74], [0.0, 0.64, -3.74], [-3.239, 2.62, -3.74], [3.239, 5.866, -3.74], [3.239, 2.62, -3.74], [-3.239, 5.866, -3.74], [0.0, 7.846, -3.74], [0.0, 5.866, -3.74], [3.239, 5.233, -1.87], [3.239, 3.253, -1.87], [0.0, 5.233, -1.87], [0.0, 3.253, -1.87], [0.0, 0.008, -1.87], [0.0, 8.479, -1.87], [-3.239, 5.233, -1.87], [-3.239, 3.253, -1.87], [1.619, 2.62, -0.935], [-4.858, 5.866, -0.935], [-1.619, 2.62, -0.935], [4.858, 5.866, -0.935], [-1.619, 7.846, -0.935], [-1.619, 5.866, -0.935], [1.619, 7.846, -0.935], [1.619, 5.866, -0.935], [4.858, 5.233, 0.935], [-1.619, 8.479, 0.935], [1.619, 5.233, 0.935], [1.619, 3.253, 0.935], [-4.858, 5.233, 0.935], [1.619, 8.479, 0.935], [-1.619, 5.233, 0.935], [-1.619, 3.253, 0.935], [3.239, 2.62, 1.87], [-3.239, 5.866, 1.87], [0.0, 2.62, 1.87], [0.0, 0.64, 1.87], [0.0, 7.846, 1.87], [0.0, 5.866, 1.87], [-3.239, 2.62, 1.87], [3.239, 5.866, 1.87], [0.0, 0.008, 3.74], [0.0, 8.479, 3.74], [3.239, 5.233, 3.74], [3.239, 3.253, 3.74], [-3.239, 5.233, 3.74], [-3.239, 3.253, 3.74], [0.0, 5.233, 3.74], [0.0, 3.253, 3.74], [-1.62, 7.85, 4.667], [-1.619, 5.868, 4.664], [1.621, 2.621, 4.658], [-4.86, 5.867, 4.664], [1.617, 7.844, 4.656], [1.622, 5.866, 4.67], [-1.618, 2.616, 4.662], [4.858, 5.861, 4.687], [-1.61, 5.221, 6.511], [-4.875, 5.221, 6.51], [1.642, 5.226, 6.524], [4.854, 5.228, 6.551], [-1.618, 3.237, 6.552], [-1.621, 8.473, 6.548], [1.617, 8.468, 6.54], [1.618, 3.247, 6.536], [-3.245, 5.889, 7.409], [3.23, 7.794, 7.433], [-3.246, 7.877, 7.477], [0.013, 2.588, 7.447], [0.009, 5.866, 7.435], [-0.003, 7.847, 7.462], [0.01, 0.61, 7.493], [3.237, 5.825, 7.516], [-3.259, 5.203, 9.197], [-3.275, 3.237, 9.312], [0.116, 5.199, 9.256], [6.395, 5.228, 9.366], [0.04, 3.219, 9.333], [-0.038, 8.455, 9.364], [3.23, 3.233, 9.378], [3.27, 5.244, 9.437], [1.627, 2.695, 10.418], [-4.84, 5.905, 10.272], [-1.594, 5.753, 10.137], [-1.633, 7.816, 10.294], [1.612, 5.878, 10.316], [4.866, 5.903, 10.293], [1.59, 7.811, 10.322], [-1.622, 2.552, 10.144], [-1.603, 4.735, 12.011], [-4.615, 4.706, 11.996], [1.366, 4.543, 12.435], [-2.084, 7.448, 12.88], [0.705, 7.568, 13.858], [4.18, 5.224, 13.897], [-2.65, 2.8, 14.652], [-5.929, 5.182, 14.63], [-2.809, 6.376, 15.706], [0.536, 3.622, 15.212], [0.02, 6.25, 16.346], [3.261, 3.961, 16.385], [-0.026, 9.865, 17.691], [3.289, 7.443, 17.452], [-3.68, 4.95, 18.264], [-0.419, 2.207, 18.286], [2.76, 3.046, 19.719], [-0.479, 5.674, 19.75], [-0.924, 8.476, 20.39], [2.319, 5.797, 20.501]]}, "structure_relaxed_in_r2scan": {"lattice_angstrom": [[6.478, 5.226, 0.0], [-6.478, 5.226, 0.0], [-0.029, -2.755, 36.733]], "species": ["Sb", "Sb", "Sb", "Sb", "Sb", "Sb", "Sb", "Sb", "O", "O", "O", "Zn", "O", "Zn", "Zn", "Zn", "Zn", "O", "Zn", "Zn", "O", "O", "Zn", "O", "O", "O", "Zn", "O", "O", "Zn", "Zn", "Zn", "O", "O", "O", "O", "Zn", "Zn", "Zn", "Zn", "Zn", "O", "Zn", "O", "Zn", "O", "Zn", "O", "Zn", "O", "Zn", "O", "Zn", "O", "Zn", "O", "Zn", "O", "Zn", "O", "Zn", "O", "Zn", "O", "Zn", "O", "Zn", "O", "Zn", "O", "Zn", "O", "Zn", "O", "Zn", "O", "Zn", "O", "Zn", "O", "Zn", "O", "Zn", "O", "Zn", "O", "Zn", "O", "Zn", "O", "Zn", "O", "Zn", "O", "Zn", "O", "Zn", "O", "Zn", "O", "Zn", "O", "Zn", "O", "Zn", "Zn", "Zn", "Zn", "O", "O", "O", "O", "O", "Zn", "Zn", "Zn", "O", "Zn", "O", "O", "Zn", "O", "Zn", "Zn", "O", "O", "O", "Zn", "Zn", "O", "O", "Zn", "O", "O", "Zn", "Zn", "Sb", "Sb", "Sb", "Sb", "Sb", "Sb", "Sb", "Sb", "Sb", "Sb", "Sb", "Sb", "Sb", "Sb", "Sb", "Sb", "Sb", "Sb", "Sb", "Sb"], "cartesian_positions_angstrom": [[2.506, 1.936, -15.336], [-0.728, 4.581, -15.413], [1.961, 4.599, -14.384], [-1.264, 7.221, -14.397], [2.089, 8.395, -13.071], [-1.118, 0.697, -12.937], [-4.759, 5.97, -12.658], [-1.562, 3.46, -12.478], [-1.65, 3.31, -10.3], [1.576, 3.256, -10.259], [-1.632, 8.456, -10.213], [4.879, 5.116, -10.313], [1.643, 8.512, -10.2], [-4.866, 5.197, -10.129], [1.65, 5.084, -9.966], [-1.625, 5.215, -9.882], [-3.261, 7.876, -9.424], [3.29, 5.869, -9.377], [0.001, 7.912, -9.408], [0.014, 2.582, -9.381], [-0.049, 0.632, -9.314], [0.038, 5.9, -9.315], [3.197, 7.831, -9.345], [-3.258, 5.889, -9.239], [3.22, 3.254, -7.476], [-0.021, 3.267, -7.5], [3.279, 5.216, -7.463], [-3.219, 3.248, -7.464], [0.005, 8.461, -7.456], [-0.017, 10.426, -7.449], [0.015, 5.239, -7.393], [-3.267, 5.22, -7.368], [1.653, 5.864, -6.543], [4.861, 5.868, -6.522], [-1.617, 5.868, -6.523], [-4.891, 5.875, -6.517], [-1.634, 7.857, -6.56], [1.606, 2.632, -6.558], [1.623, 7.848, -6.544], [-1.608, 2.616, -6.532], [1.625, 5.23, -4.664], [1.615, 3.252, -4.678], [-1.619, 5.231, -4.651], [-1.618, 3.254, -4.668], [4.858, 5.222, -4.657], [-1.621, 8.472, -4.674], [-4.864, 5.228, -4.653], [1.622, 8.476, -4.671], [0.0, 2.62, -3.74], [0.0, 0.64, -3.74], [-3.239, 2.62, -3.74], [3.239, 5.866, -3.74], [3.239, 2.62, -3.74], [-3.239, 5.866, -3.74], [0.0, 7.846, -3.74], [0.0, 5.866, -3.74], [3.239, 5.233, -1.87], [3.239, 3.253, -1.87], [0.0, 5.233, -1.87], [0.0, 3.253, -1.87], [0.0, 0.008, -1.87], [0.0, 8.479, -1.87], [-3.239, 5.233, -1.87], [-3.239, 3.253, -1.87], [1.619, 2.62, -0.935], [-4.858, 5.866, -0.935], [-1.619, 2.62, -0.935], [4.858, 5.866, -0.935], [-1.619, 7.846, -0.935], [-1.619, 5.866, -0.935], [1.619, 7.846, -0.935], [1.619, 5.866, -0.935], [4.858, 5.233, 0.935], [-1.619, 8.479, 0.935], [1.619, 5.233, 0.935], [1.619, 3.253, 0.935], [-4.858, 5.233, 0.935], [1.619, 8.479, 0.935], [-1.619, 5.233, 0.935], [-1.619, 3.253, 0.935], [3.239, 2.62, 1.87], [-3.239, 5.866, 1.87], [0.0, 2.62, 1.87], [0.0, 0.64, 1.87], [0.0, 7.846, 1.87], [0.0, 5.866, 1.87], [-3.239, 2.62, 1.87], [3.239, 5.866, 1.87], [0.0, 0.008, 3.74], [0.0, 8.479, 3.74], [3.239, 5.233, 3.74], [3.239, 3.253, 3.74], [-3.239, 5.233, 3.74], [-3.239, 3.253, 3.74], [0.0, 5.233, 3.74], [0.0, 3.253, 3.74], [-1.619, 7.849, 4.677], [-1.62, 5.87, 4.656], [1.622, 2.62, 4.662], [-4.858, 5.867, 4.658], [1.616, 7.848, 4.67], [1.621, 5.871, 4.658], [-1.62, 2.618, 4.663], [4.857, 5.865, 4.666], [-1.619, 5.228, 6.513], [-4.86, 5.227, 6.515], [1.625, 5.236, 6.521], [4.838, 5.23, 6.532], [-1.632, 3.247, 6.537], [-1.626, 8.477, 6.553], [1.602, 8.475, 6.549], [1.613, 3.256, 6.527], [-3.24, 5.896, 7.419], [3.226, 7.801, 7.442], [-3.258, 7.882, 7.485], [0.001, 2.586, 7.436], [-0.005, 5.895, 7.412], [-0.014, 7.868, 7.498], [-0.001, 0.611, 7.44], [3.229, 5.836, 7.477], [-3.252, 5.225, 9.235], [-3.296, 3.27, 9.298], [0.107, 5.222, 9.243], [6.363, 5.252, 9.32], [0.012, 3.248, 9.284], [-0.073, 8.474, 9.431], [3.237, 3.252, 9.378], [3.252, 5.262, 9.426], [1.585, 2.766, 10.367], [-4.885, 5.981, 10.134], [-1.572, 5.712, 10.186], [-1.674, 7.72, 10.274], [1.607, 5.936, 10.221], [4.848, 5.935, 10.234], [1.605, 7.836, 10.252], [-1.642, 2.585, 10.187], [-1.506, 4.522, 12.042], [-4.858, 5.181, 12.08], [1.338, 4.464, 12.554], [-2.733, 7.017, 12.807], [0.934, 7.619, 13.94], [4.314, 5.096, 14.007], [-2.75, 2.614, 14.718], [-5.97, 5.134, 14.968], [-2.719, 6.339, 15.739], [0.616, 3.542, 15.246], [0.086, 6.186, 16.321], [3.257, 3.869, 16.415], [0.116, 9.888, 17.922], [3.353, 7.446, 17.677], [-3.53, 4.959, 18.412], [-0.343, 2.23, 18.391], [2.893, 3.164, 19.971], [-0.334, 5.79, 19.955], [-0.829, 8.527, 20.727], [2.431, 5.901, 20.757]]}}], "notes_on_the_results": {"notes": ["at electron barriers under 0.37 eV the Fermi level is inside r²SCAN's own conduction band, whose electrons may hold the barrier up"]}, "run_times": ["structure search with the learned potential PET-MAD (156 atoms): 426 s on 16 vCPUs (Intel Xeon).", "r²SCAN relaxation in our DFT code (156 atoms): 427 s on 16 vCPUs (Intel Xeon).", "r²SCAN single point in our DFT code (156 atoms): 788 s on 16 vCPUs (AMD EPYC)."]}